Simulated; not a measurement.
{"formula": "Cu2GaBSe4", "space_group": "I-4", "property": "electronic permittivity and Born charges", "method": {"name": "HSE06 perturbation theory, with the ions held, on the structure from r²SCAN", "program": "dft", "known_error": "In our tests of HSE06 on 19 crystals without moments, the electronic permittivity was typically 2% from the measured one, and at worst 35% too low."}, "notes": ["Those differ slightly, which adds to the error of any difference between the runs, and can by itself fail a check.", "The indices and the reflectance, at normal incidence, hold well below the gap and above the vibrations, and the polarisability is by Clausius and Mossotti's relation. A single permittivity is a mean over directions, and the single index and the reflectance follow from the mean electronic permittivity. The principal indices are listed lowest first, and the birefringence is their spread.", "Tensors have x along a and y in the plane of a and b, and a Born tensor is that of the atom at its site's listed position, with a row for each direction of the field. An element's sites are numbered in the structure's order.", "The structure's stability wasn't tested in HSE06.", "The remaining notes are on the crystal's structure and ground state.", "r²SCAN puts Cu's and Ag's filled d levels too high, so such a compound's gap is typically 0.6 to 1.1 eV too narrow, and can close."], "caution": "Some of these results are doubtful; see the notes after them.", "values": {"electronic_permittivity": 7.76, "refractive_index": 2.79, "principal_refractive_indices": [2.781, 2.781, 2.794], "birefringence": 0.013, "reflectance_below_the_gap": 0.222, "electronic_polarisability_Å3_per_formula_unit": 25.5, "electronic_permittivity_tensor": [[7.73, 0, 0], [0, 7.73, 0], [0, 0, 7.81]], "born_charges_e": [{"site": "Cu1", "mean": 0.8, "tensor": [[0.77, 0.1, 0], [-0.1, 0.77, 0], [0, 0, 0.86]]}, {"site": "Cu2", "mean": 0.85, "tensor": [[1.0, -0.03, 0], [0.03, 1.0, 0], [0, 0, 0.54]]}, {"site": "Ga", "mean": 2.72, "tensor": [[2.59, 0.14, 0], [-0.14, 2.59, 0], [0, 0, 2.98]]}, {"site": "B", "mean": 1.65, "tensor": [[1.64, -0.34, 0], [0.34, 1.64, 0], [0, 0, 1.68]]}, {"site": "Se", "mean": -1.5, "tensor": [[-1.66, 0.13, -0.57], [0.06, -1.34, 0.14], [-0.46, 0.14, -1.51]]}]}, "structure": {"cell": {"a": 5.434, "c": 10.452}, "sites": [["Cu", "2a", 0, 0, 0], ["Cu", "2c", 0, 0.5, 0.25], ["Ga", "2b", 0, 0, 0.5], ["B", "2d", 0, 0.5, 0.75], ["Se", "8g", 0.2204, 0.2728, 0.8635]], "relaxed_in": "r²SCAN", "starting_structure": "a calculated one, made by putting other elements into a structure from the Materials Project or the Crystallography Open Database and relaxing it with the learned potential PET-OMat"}, "ground_state": {"method": "r²SCAN", "program": "dft", "energy_above_hull_meV_per_atom": 36, "magnetic_order": "none"}, "notes_on_the_results": {"notes": ["The field's k-mesh was a little too coarse. So HSE06's response is corrected by two thirds of the change that r²SCAN shows from that mesh to a converged one, since HSE06's electronic permittivity changed by about that share in our tests. Uncorrected, the mean electronic permittivity is 7.68.", "Where the gap without exact exchange is narrow or closed, as it is here, HSE06's electronic permittivity can be far off."]}, "run_times": {"this_property": ["HSE06 single point (8 atoms, 4×4×4 k-mesh): 27 s on 16 vCPUs (AMD EPYC).", "HSE06 DFPT permittivity and Born charges with their ground state (8 atoms, 4×4×4 k-mesh): 5.5 min on 16 vCPUs (AMD EPYC).", "HSE06 DFPT permittivity and Born charges with their ground state (8 atoms, 245 k-points): 77 min on 32 vCPUs (AMD EPYC).", "r²SCAN DFPT permittivity and Born charges with their ground state (8 atoms, 4×4×4 k-mesh): 1.7 min on 4 vCPUs (AMD EPYC).", "r²SCAN DFPT permittivity and Born charges with their ground state (8 atoms, 245 k-points): 2.4 min on 16 vCPUs (AMD EPYC).", "r²SCAN DFPT permittivity and Born charges with their ground state (8 atoms, 128 k-points, 432-point k-mesh for the density and further k-points of its own for the field's response): 1.7 min on 4 vCPUs (AMD EPYC 9R45).", "Together these used 44 vCPU-hours."]}}